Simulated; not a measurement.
{"material": "A free film of antipolar orthorhombic (Pbca) ZrO2 with (210) faces, 8 layers of cations thick, at its crystal's own lattice, bare", "series": ["A free film of ZrO2, about 1.5 nm thick, at its crystal's own lattice, bare. What changes is the phase and its face.", "A free film of a compound in the phase antipolar orthorhombic (Pbca) with (210) faces, 8 layers of cations thick, at its crystal's own lattice, bare. What changes is the compound.", "A free film of ZrO2 with faces that come from the fluorite cube's {110}, 8 layers of cations thick, at its crystal's own lattice, bare. What changes is the phase and its face.", "A free film of antipolar orthorhombic (Pbca) ZrO2 with (210) faces, at its crystal's own lattice, bare. What changes is the thickness.", "A free film of antipolar orthorhombic (Pbca) ZrO2 with (210) faces, 8 layers of cations thick, at its crystal's own lattice, with both faces ended alike. What changes is the ending."], "method": "Plane-wave PAW DFT in VASP 6.6.1, with static nuclei and a 600 eV cutoff, on a neutral periodic film of Zr32O64 with 14 Å of vacuum and a dipole correction. It was cut from the crystal's r²SCAN+rVV10 structure (indexed on a cell of 10.068, 5.263 and 5.085 Å at 90.0°, 90.0° and 90.0°), with a face of 5.085 × 14.566 Å at 90.0°. Energies are on a 2×1 k-mesh that is shifted off Γ. Levels are on a 2×2 one with Γ, which can miss a band's edge, and so are HSE06's energies, as differences from r²SCAN+rVV10's. One-shot HSE06 is HSE06's energy and levels on r²SCAN+rVV10's orbitals, without self-consistency. There is no vibrational energy, substrate or electrode. The learned potential PET-MAD, with an electrostatic term of ours, relaxed 357 arrangements of a face on 1 cut between the layers of cations, with the inside held, and then 25 whole films. It also relaxed 4 starts made from the forms that like films take at another thickness or strain, in a smaller cell or in a like compound. With steps from PET-MAD, r²SCAN+rVV10 relaxed 1 structure. No larger cell was searched, and no other phase unless this film or a like one fell into it. Every atom was free, with no symmetry. The other functionals' values are single points on that structure and on its crystal's. By our own marks, a film keeps its phase if at most a twentieth of its middle layers' bonds break, as few are new, and as vectors they lie within 0.35 Å of the crystal's on average. A bond that moves by over 1.2 Å counts as broken.", "known_errors": ["r²SCAN+rVV10's bare surface energies, as means over Wulff shapes, against 17 measured on oxides, nearly all by calorimetry on powders: 28% off on average (our mark is 25%), and 7 are too large in size; the changes between them are 79% off (mark 50%), and 37 of 49 go the right way. This missed our marks. The measurements disagree too: monoclinic ZrO2 has 3.45 J/m² by its heat of solution (Radha et al., 2009), and 1.93 by that of adsorbing water (Drazin and Castro, 2015).", "r²SCAN+rVV10's shifts of the outer atoms, against 18 from diffraction on TiO2, Al2O3, MgO and ZnO: 64% off on average (our mark is 40%), and 12 are too large in size; 16 of 18 have the right sign. This missed our marks.", "The crystals' ionisation energies in HSE06, one-shot or self-consistent, against 9 from photoemission on oxides and GaN: 7% off on average (our mark is 10%), and 3 are too large in size; the changes between them are 71% off (mark 50%), and 24 of 27 go the right way. This missed our marks.", "A search with twice the effort, from another seed, found a lower form, by over 0.02 J/m², in 0 of 40 bare films that keep their phase. The largest gain was 0.00 J/m², or 0% of their mean surface energy.", "The records give the forms so found, but a film with no such start may have missed as much.", "In PBEsol, Quantum ESPRESSO's energies for each area differ from VASP's by 1.1% on average, in 82 of our bare films.", "On average over the 319 of our bare ZrO2 films that had both, one-shot HSE06 differs from self-consistent HSE06 by 0.2% in the energy for each area, +0.05 eV (+0.6%) in the ionisation energy and +0.12 eV (+2.4%) in the gap."], "thickness_at_the_crystal's_density_nm": 1.46, "r²SCAN+rVV10_phase": "Of the 156 bonds that its middle has as cut, it has broken 0, and it has made 0 new. As vectors they lie 0.09 Å from the crystal's. The coordination there is 6.9. So it keeps its phase.", "energies": {"about": "The film's energy over that of its crystal, for the area of its two faces, so it's their mean.", "surface_energy_J_per_m2": {"r²SCAN+rVV10": 1.872, "r²SCAN": 1.634, "PBEsol": 1.504, "LDA": 1.703, "one-shot HSE06": 1.506, "spread_as_percent_of_the_main_value": 20}, "the_compound's_usual_phase": "monoclinic (P2₁/c)", "the_film's_energy_over_that_phase's_crystal_meV_per_cation": {"r²SCAN+rVV10": 561.8, "r²SCAN": 511.9, "PBEsol": 475.5, "LDA": 518.4, "one-shot HSE06": 489.7}, "its_own_crystal's_part_of_that_meV_per_cation": {"r²SCAN+rVV10": 21.0, "r²SCAN": 39.8, "PBEsol": 41.0, "LDA": 26.4, "one-shot HSE06": 54.5}}, "r²SCAN+rVV10_stress": {"about": "The film's stress beyond its crystal's, as the mean of its two faces. It's positive where a face would shrink, and x is along the cell's first axis.", "surface_stress_N_per_m": {"xx": -2.64, "yy": 0.61, "xy": 0.0}}, "levels_eV": {"the_top's_vacuum_over_the_bottom's": {"r²SCAN+rVV10": 0.0, "r²SCAN": 0.0, "PBEsol": 0.0, "LDA": 0.0}, "about_the_edges": "Against the vacuum beside each face. The film's own edges are its last filled and first empty levels, wherever in the film they lie. The crystal's edges are those of the bulk, placed by the mean potential at the middle layers' cations, so they leave out surface states and confinement.", "the_film's_own_edges": {"r²SCAN+rVV10": {"top": {"ionisation_energy": 5.9, "electron_affinity": 1.92}, "bottom": {"ionisation_energy": 5.9, "electron_affinity": 1.92}, "gap": 3.98}, "one-shot HSE06": {"top": {"ionisation_energy": 6.65, "electron_affinity": 1.47}, "bottom": {"ionisation_energy": 6.65, "electron_affinity": 1.47}, "gap": 5.18}}, "the_crystal's_edges": {"r²SCAN+rVV10": {"top": {"ionisation_energy": 6.26, "electron_affinity": 1.9}, "bottom": {"ionisation_energy": 6.26, "electron_affinity": 1.9}, "gap": 4.36}, "one-shot HSE06": {"top": {"ionisation_energy": 7.01, "electron_affinity": 1.43}, "bottom": {"ionisation_energy": 7.01, "electron_affinity": 1.43}, "gap": 5.57}}}, "r²SCAN+rVV10_structure": {"about": "Coordinations are Hoppe's effective ones, with their weighted bond lengths. An anion's charge is Bader's, with its hydrogens'. A face's anions are those down to 1.2 Å under its outer layer of cations.", "space_group_within_0.05_A": "P2_1/c", "its_cut_leaves_two_like_faces": true, "the_crystal": {"coordination": 6.8, "bond_A": 2.151, "bader_charge_e": 2.68, "anions": ["8 O on 3 cations at 2.12 Å, -1.34 e", "8 O on 4 cations at 2.19 Å, -1.35 e"]}, "layers_of_cations_from_the_top": {"coordination": [5.3, 6.7, 6.9, 6.8, 6.8, 6.9, 6.7, 5.3], "bond_A": [2.076, 2.146, 2.146, 2.15, 2.15, 2.146, 2.146, 2.076], "bader_charge_e": [2.59, 2.66, 2.68, 2.68, 2.68, 2.68, 2.66, 2.59]}, "spacings_between_them_A": [1.292, 2.244, 1.484, 2.133, 1.484, 2.244, 1.292], "their_changes_from_the_crystal's_percent": [-17.8, 8.6, -5.5, 3.2, -5.5, 8.6, -17.8], "each_face's_anions_and_any_foreign_ones_inside": {"top": ["2 O on 2 cations at 2.00 Å, -1.25 e", "8 O on 3 cations at 2.12 Å, -1.32 e"], "bottom": ["2 O on 2 cations at 2.00 Å, -1.25 e", "8 O on 3 cations at 2.12 Å, -1.32 e"]}, "cell_A": [[5.085, 0.0, 0.0], [0.0, 14.566, 0.0], [0.0, 0.0, 27.0]], "fractional_positions": {"O": "0.0012 0.3488 0.7412; 0.4972 0.8488 0.7412; 0.4043 0.0449 0.7405; 0.0940 0.5450 0.7405; 0.9794 0.8627 0.7387; 0.5190 0.3627 0.7387; 0.5975 0.6098 0.7220; 0.9007 0.1098 0.7220; 0.3888 0.2157 0.6961; 0.1096 0.7157 0.6960; 0.9969 0.9689 0.6635; 0.5016 0.4689 0.6635; 0.8874 0.2716 0.6603; 0.6110 0.7716 0.6603; 0.5015 0.9645 0.6600; 0.9970 0.4645 0.6600; 0.4991 0.1131 0.6100; 0.9994 0.6131 0.6100; 0.3783 0.3072 0.6080; 0.1201 0.8072 0.6080; 0.9980 0.1205 0.6055; 0.5004 0.6205 0.6055; 0.6268 0.8690 0.5732; 0.8716 0.3690 0.5732; 0.1266 0.9738 0.5608; 0.3718 0.4738 0.5608; 0.9965 0.2227 0.5283; 0.5019 0.7227 0.5283; 0.6272 0.0398 0.5275; 0.8712 0.5398 0.5275; 0.4953 0.2290 0.5259; 0.0031 0.7290 0.5259; 0.5031 0.3762 0.4741; 0.9953 0.8762 0.4741; 0.1272 0.0655 0.4725; 0.3712 0.5655 0.4725; 0.4965 0.8825 0.4717; 0.0019 0.3825 0.4717; 0.6266 0.1314 0.4392; 0.8718 0.6314 0.4392; 0.1268 0.2363 0.4268; 0.3716 0.7363 0.4267; 0.4980 0.9847 0.3945; 0.0004 0.4847 0.3945; 0.6201 0.2981 0.3920; 0.8783 0.7981 0.3920; 0.9991 0.9922 0.3900; 0.4993 0.4922 0.3900; 0.0014 0.1407 0.3400; 0.4969 0.6407 0.3400; 0.1109 0.3337 0.3397; 0.3874 0.8337 0.3396; 0.4968 0.1364 0.3365; 0.0015 0.6364 0.3365; 0.6094 0.3896 0.3039; 0.8887 0.8896 0.3039; 0.4007 0.9955 0.2780; 0.0974 0.4955 0.2780; 0.4792 0.2426 0.2613; 0.0188 0.7426 0.2613; 0.9042 0.0603 0.2595; 0.5938 0.5603 0.2595; 0.5011 0.7564 0.2588; 0.9969 0.2565 0.2588", "Zr": "0.7537 0.2430 0.7265; 0.7447 0.7430 0.7265; 0.7278 0.9731 0.7244; 0.7706 0.4731 0.7244; 0.2581 0.3501 0.6791; 0.2403 0.8500 0.6791; 0.2508 0.0872 0.6761; 0.2476 0.5872 0.6761; 0.7541 0.9955 0.5975; 0.7444 0.4955 0.5975; 0.7427 0.2336 0.5915; 0.7557 0.7336 0.5915; 0.2500 0.1074 0.5419; 0.2485 0.6074 0.5419; 0.2459 0.3481 0.5371; 0.2525 0.8481 0.5371; 0.7525 0.2571 0.4629; 0.7459 0.7571 0.4629; 0.7500 0.9978 0.4581; 0.7485 0.4978 0.4581; 0.2427 0.8716 0.4085; 0.2557 0.3716 0.4085; 0.2540 0.1098 0.4025; 0.2443 0.6098 0.4025; 0.7507 0.0181 0.3239; 0.7475 0.5181 0.3239; 0.7402 0.2552 0.3209; 0.7580 0.7552 0.3209; 0.2277 0.1321 0.2756; 0.2704 0.6322 0.2756; 0.2445 0.3623 0.2735; 0.2536 0.8623 0.2735"}}, "run_times": ["a crystal's r²SCAN+rVV10 relaxation in VASP, with steps from PET-MAD, 2 runs (12 to 24 atoms): 274 to 554 s each on 16 vCPUs (AMD EPYC).", "a search of the faces with the learned potential PET-MAD, 2 runs (96 atoms): 209 to 933 s each on 16 vCPUs (Intel Xeon).", "a film's r²SCAN+rVV10 relaxation in VASP, with steps from PET-MAD (96 atoms): 866 s on 32 vCPUs (AMD EPYC).", "relaxations with the learned potential PET-MAD (96 atoms): 45 s on 8 vCPUs (AMD EPYC).", "a film's single points in VASP, in r²SCAN+rVV10, r²SCAN, PBEsol and the LDA, with Bader's charges by critic2 (96 atoms): 2,089 s on 32 vCPUs (AMD EPYC).", "a film's one-shot HSE06 single point in VASP, after one in r²SCAN+rVV10 (96 atoms): 2,988 s on 32 vCPUs (AMD EPYC).", "a crystal's single points in VASP, in r²SCAN+rVV10, r²SCAN, PBEsol and the LDA, with Bader's charges by critic2, 3 runs (12 to 24 atoms): 179 to 523 s each on 16 vCPUs (AMD EPYC).", "a crystal's one-shot HSE06 single point in VASP, after one in r²SCAN+rVV10, 2 runs (24 atoms): 330 to 852 s each on 16 vCPUs (AMD EPYC).", "a crystal's one-shot HSE06 single point in VASP, after one in r²SCAN+rVV10 (12 atoms): 197 s on 8 vCPUs (AMD EPYC)."]}